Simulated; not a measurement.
{"formula": "ThCoGa4", "space_group": "Cmcm", "property": "Bader charges", "method": {"name": "r²SCAN, with Bader's analysis of the density", "program": "our DFT code", "known_error": "In our tests on over 100 crystals, our DFT code's and VASP's mean charges of an element differed by 0.01 e in the median, and by about 0.3 e at most, in perchlorates, where our DFT code's match a calculation with all the electrons."}, "notes": ["Sites are numbered by element in the order of the structure's list, and are given only where an element's atoms differ by 0.05 e or more.", "A Bader charge is not an oxidation state: in a salt it's usually smaller, and in an alloy it also counts how the atoms share the space.", "Our own script averages the atoms' charges, and gives any maximum of the density on a bond between two like atoms of a non-metal or metalloid to those atoms.", "Electrons between the atoms, as in an electride, count as an atom's unless the density has a maximum there.", "The values leave out spin–orbit coupling.", "The remaining notes are on the crystal's structure and ground state.", "r²SCAN puts the magnetic metals Cr, Fe and Co too low in energy beside many of their compounds, so one that has been made can seem unstable, most of all where that element is among its competing phases."], "structure": {"cell": {"a": 4.137, "b": 15.596, "c": 6.562}, "sites": [["Th", "4c", 0, 0.3846, 0.25], ["Co", "4c", 0, 0.7266, 0.25], ["Ga", "4a", 0, 0, 0], ["Ga", "4c", 0, 0.5782, 0.25], ["Ga", "8f", 0, 0.1911, 0.0564]], "relaxed_in": "r²SCAN", "starting_structure": "a calculated one from the Materials Project"}, "values": {"mean_charges_e": {"Th": 1.62, "Co": -0.71, "Ga": -0.23}, "charges_of_unlike_sites_e": {"Ga1": -0.48, "Ga2": -0.23, "Ga3": -0.1}, "mean_basin_volumes_Å3": {"Th": 22.4, "Co": 14.3, "Ga": 17.3}}, "ground_state": {"method": "r²SCAN", "program": "our DFT code", "energy_above_hull_meV_per_atom": 9, "magnetic_order": "none"}, "run_times": {"this_property": ["Our DFT code, r²SCAN single point with Bader charges (12 atoms, 480 k-points): 28 s on 16 vCPUs (AMD EPYC)."]}}